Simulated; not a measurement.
{"material": "Os on diamond(111)", "family": "contacts to diamond", "design": {"semiconductor": "diamond", "face": "(111)", "contact": "Os", "termination": null}, "name": "Os on diamond(111)", "semiconductor": "diamond", "semiconductor_face": "(111)", "contact": "Os", "contact_structure": "hcp", "contact_space_group": "P6_3/mmc", "spin": "none, so any magnetic order is left out", "terminating_element": null, "segregated_element": null, "method": "Periodic cells of alternating semiconductor and contact, each with two interfaces and its own orientation of the contact, which takes the strain. The learned potential PET-MAD chose each cell's endings and arrangement. Our DFT code then relaxed all but the semiconductor's middle in r²SCAN (PAW, 480 eV). A barrier joins r²SCAN's Fermi level to the bulk's HSE06 band edges through the electrostatic potential in that middle, with spin–orbit coupling in the valence edge. It and the interface energy are means of the cell's two interfaces. The interface energy is against the bulk semiconductor and the strained contact, whose strain energy is the learned potential's, at the chemical potentials given, which are in the middle of any range that is left free, and against the pure element for any added atoms. That with no reservoir has each cell at the potentials that favour it least, of those that the two crystals allow. A relaxation has settled once its forces are under 0.12 eV/Å and the next step promises under 0.03 eV, or once they are under 0.35 eV/Å and two steps have gained under 0.03 eV.", "check_against_measurements": {"summary": "This method failed its comparison with measurements on such contacts. Against published hole barriers of 38 contacts on bare or terminated diamond, it was 0.62 eV off (root mean square), and 0.31 eV too high on average. The difference between two contacts or terminations was 0.66 eV off, which ties with the 0.67 eV of predicting none. Compounds and interface energies are unchecked. That comparison came before terminated faces were made to keep their order, and a rerun of most of those cases was no better. The calculated gap is 5.30 eV, against a measured 5.47 (as quoted by Baumann and Nemanich, Journal of Applied Physics 83, 2072, 1998). So these values are this method's, and aren't known to be a real contact's.", "properties": {}}, "notes": ["every interface is clean and at 0 K; the search lets the outer 3 to 4 Å of each crystal mix, which for a reactive metal can take up most or all of the contact, as that may be only 11 Å thick", "the search is short and can miss the lowest arrangement, and the barriers have no image lowering or band bending", "the k-mesh is shifted to leave out the zone's centre, so states at a band's very edge aren't sampled; a negative barrier means that the Fermi level lies in the band, and its size is rough", "VASP supplied the band edges' small steps from the k-mesh to the true extrema, and the spin–orbit shift"], "caution": "Some of these results are doubtful; see the notes after them.", "electron_barrier_eV": 4.64, "hole_barrier_eV": 0.66, "hse06_band_gap_eV": 5.3, "interface_energy_J_per_m2": 3.94, "interface_energy_with_no_reservoir_J_per_m2": 3.94, "values_are": "means over the cells", "cells_without_a_result": 0, "barrier_standard_error_eV": 0.11, "barrier_standard_error_is": "from these cells' scatter", "chemical_potentials_against_the_elements_eV": {"C": 0.0, "Os": 0.0}, "cells": [{"contact_face": "(0001)", "contact_strains_percent": [4.3, 4.3], "area_angstrom2": 49.4, "formula": "C182Os56", "electron_barrier_eV": 4.57, "hole_barrier_eV": 0.73, "interface_energy_J_per_m2": 4.1, "k_mesh": [4, 4, 1], "largest_force_eV_per_angstrom": 0.29, "relaxation_settled": true, "thickest_mixed_layer_angstrom": 0.0, "contact_atoms": 56, "contact_atoms_over_3.6_angstrom_from_the_semiconductors": 40, "structure_from_the_learned_potential": {"lattice_angstrom": [[7.553, 0.0, 0.0], [-3.777, 6.541, 0.0], [-1.535, 0.684, 38.025]], "species": ["Os", "Os", "Os", "Os", "Os", "Os", "Os", "Os", "Os", "Os", "Os", "Os", "Os", "Os", "C", "C", "C", "C", "C", "C", "C", "C", "C", "C", "C", "C", "C", "C", "C", "C", "C", "C", "C", "C", "C", "C", "C", "C", "C", "C", "C", "C", "C", "C", "C", "C", "C", "C", "C", "C", "C", "C", "C", "C", "C", "C", "C", "C", "C", "C", "C", "C", "C", "C", "C", "C", "C", "C", "C", "C", "C", "C", "C", "C", "C", "C", "C", "C", "C", "C", "C", "C", "C", "C", "C", "C", "C", "C", "C", "C", "C", "C", "C", "C", "C", "C", "C", "C", "C", "C", "C", "C", "C", "C", "C", "C", "C", "C", "C", "C", "C", "C", "C", "C", "C", "C", "C", "C", "C", "C", "C", "C", "C", "C", "C", "C", "C", "C", "C", "C", "C", "C", "C", "C", "C", "C", "C", "C", "C", "C", "C", "C", "C", "C", "C", "C", "C", "C", "C", "C", "C", "C", "C", "C", "C", "C", "C", "C", "C", "C", "C", "C", "C", "C", "C", "C", "C", "C", "C", "C", "C", "C", "C", "C", "C", "C", "C", "C", "C", "C", "C", "C", "C", "C", "C", "C", "C", "C", "C", "C", "C", "C", "C", "C", "C", "C", "Os", "Os", "Os", "Os", "Os", "Os", "Os", "Os", "Os", "Os", "Os", "Os", "Os", "Os", "Os", "Os", "Os", "Os", "Os", "Os", "Os", "Os", "Os", "Os", "Os", "Os", "Os", "Os", "Os", "Os", "Os", "Os", "Os", "Os", "Os", "Os", "Os", "Os", "Os", "Os", "Os", "Os"], "cartesian_positions_angstrom": [[3.721, 5.618, -14.747], [1.018, 4.694, -14.745], [0.472, 1.905, -14.728], [3.224, 2.824, -14.721], [-1.674, 3.716, -14.721], [2.645, 0.024, -14.696], [5.368, 0.986, -14.699], [2.606, 4.398, -12.698], [-2.362, 5.078, -12.676], [7.069, 0.522, -12.662], [1.98, 1.792, -12.658], [0.703, 6.257, -12.661], [-0.036, 3.615, -12.651], [4.99, 2.418, -12.492], [2.576, 0.005, -11.909], [1.307, 2.148, -10.551], [2.521, 4.368, -10.55], [7.521, 0.038, -10.532], [-2.518, 4.425, -10.532], [6.231, 2.178, -10.531], [-0.007, 4.32, -10.538], [1.209, 6.512, -10.528], [3.806, 2.184, -10.508], [-1.252, 6.544, -10.444], [-0.002, 2.874, -10.095], [6.251, 0.728, -10.056], [2.531, 2.911, -10.058], [3.762, 5.116, -10.055], [1.243, 5.064, -10.052], [5.026, 2.944, -10.033], [1.244, 0.73, -10.01], [-1.246, 5.078, -10.004], [3.782, 0.734, -9.986], [3.771, 5.098, -8.48], [-0.005, 2.894, -8.49], [1.251, 5.074, -8.481], [2.517, 2.908, -8.48], [6.273, 0.729, -8.474], [5.037, 2.923, -8.458], [-1.252, 5.076, -8.46], [1.25, 0.726, -8.464], [3.778, 0.735, -8.447], [2.506, 5.813, -7.975], [1.253, 3.625, -7.971], [3.771, 3.64, -7.974], [5.028, 1.465, -7.953], [-1.257, 3.631, -7.957], [-2.519, 5.81, -7.962], [0.0, 5.811, -7.956], [2.514, 1.458, -7.957], [-0.011, 1.45, -7.975], [3.769, 3.638, -6.425], [2.512, 1.455, -6.416], [-1.256, 3.632, -6.412], [-0.01, 1.451, -6.429], [5.031, 1.455, -6.414], [2.51, 5.819, -6.424], [1.252, 3.63, -6.42], [-0.002, 5.816, -6.414], [-2.521, 5.816, -6.419], [1.249, 2.178, -5.906], [-0.001, 4.361, -5.899], [3.773, 2.185, -5.907], [-1.264, 2.178, -5.904], [-2.523, 4.36, -5.911], [-0.007, 0.0, -5.911], [2.511, 4.364, -5.912], [2.514, -0.001, -5.903], [5.032, 0.001, -5.905], [1.26, 2.18, -4.365], [-1.266, 6.543, -4.363], [3.775, 2.175, -4.368], [-2.516, 4.361, -4.368], [5.038, 0.002, -4.369], [6.289, 2.182, -4.367], [-0.001, 4.352, -4.358], [-0.002, -0.007, -4.37], [2.51, 4.362, -4.369], [5.029, 2.906, -3.855], [3.773, 5.081, -3.856], [6.297, 0.73, -3.853], [-0.003, 2.896, -3.85], [-1.259, 5.088, -3.853], [1.25, 0.728, -3.85], [2.521, 2.907, -3.855], [1.254, 5.091, -3.853], [3.776, 0.723, -3.854], [5.036, 2.907, -2.313], [3.777, 5.088, -2.313], [6.294, 0.727, -2.313], [0.0, 2.907, -2.313], [-1.259, 5.088, -2.313], [1.259, 0.727, -2.313], [2.518, 2.907, -2.313], [1.259, 5.088, -2.313], [3.777, 0.727, -2.313], [-1.259, 3.634, -1.799], [-2.518, 5.814, -1.799], [0.0, 1.454, -1.799], [1.259, 3.634, -1.799], [0.0, 5.814, -1.799], [2.518, 1.454, -1.799], [3.777, 3.634, -1.799], [2.518, 5.814, -1.799], [5.036, 1.454, -1.799], [-1.259, 3.634, -0.257], [-2.518, 5.814, -0.257], [0.0, 1.454, -0.257], [1.259, 3.634, -0.257], [0.0, 5.814, -0.257], [2.518, 1.454, -0.257], [3.777, 3.634, -0.257], [2.518, 5.814, -0.257], [5.036, 1.454, -0.257], [0.0, 4.361, 0.257], [-1.259, 6.541, 0.257], [1.259, 2.18, 0.257], [2.518, 4.361, 0.257], [1.259, 6.541, 0.257], [3.777, 2.18, 0.257], [5.036, 4.361, 0.257], [0.0, 0.0, 0.257], [-1.259, 2.18, 0.257], [0.0, 4.361, 1.799], [-1.259, 6.541, 1.799], [1.259, 2.18, 1.799], [2.518, 4.361, 1.799], [1.259, 6.541, 1.799], [3.777, 2.18, 1.799], [5.036, 4.361, 1.799], [0.0, 0.0, 1.799], [-1.259, 2.18, 1.799], [1.259, 5.088, 2.313], [3.777, 0.727, 2.313], [2.518, 2.907, 2.313], [3.777, 5.088, 2.313], [6.294, 0.727, 2.313], [5.036, 2.907, 2.313], [-1.259, 5.088, 2.313], [1.259, 0.727, 2.313], [0.0, 2.907, 2.313], [1.257, 5.088, 3.853], [3.776, 0.726, 3.853], [2.519, 2.906, 3.854], [3.776, 5.089, 3.855], [6.292, 0.723, 3.854], [5.032, 2.906, 3.85], [-1.26, 5.085, 3.853], [1.256, 0.726, 3.857], [-0.001, 2.903, 3.853], [-1.262, 3.627, 4.359], [5.032, 1.455, 4.364], [3.779, 3.635, 4.368], [-0.005, 5.814, 4.364], [-0.003, 1.449, 4.37], [2.516, 5.813, 4.369], [1.26, 3.631, 4.36], [-2.516, 5.813, 4.369], [2.518, 1.455, 4.367], [-1.258, 3.625, 5.898], [-0.007, 5.816, 5.902], [1.26, 3.626, 5.901], [2.517, 5.816, 5.911], [5.023, 1.459, 5.907], [3.78, 3.641, 5.914], [-0.001, 1.445, 5.917], [-2.511, 5.814, 5.918], [2.517, 1.46, 5.919], [-0.005, 4.35, 6.395], [1.247, 6.552, 6.403], [6.289, 2.165, 6.405], [2.521, 4.36, 6.412], [-2.503, 4.358, 6.42], [1.253, 2.178, 6.426], [2.521, 0.011, 6.427], [3.78, 6.53, 6.428], [3.772, 2.198, 6.434], [-0.014, 4.354, 7.933], [5.015, 0.011, 7.947], [2.524, 4.358, 7.957], [6.295, 2.146, 7.982], [2.524, 0.023, 8.0], [-2.483, 4.361, 8.006], [3.782, 6.515, 8.004], [1.233, 2.177, 8.007], [3.773, 2.215, 8.038], [1.244, 5.088, 8.39], [-0.042, 2.906, 8.454], [-1.215, 5.116, 8.475], [6.282, 0.664, 8.48], [5.088, 2.908, 8.48], [3.777, 0.77, 8.479], [3.8, 5.05, 8.485], [1.25, 0.72, 8.503], [2.463, 2.936, 8.495], [1.192, 5.084, 9.86], [-1.204, 2.673, 10.45], [3.803, 1.467, 10.6], [-0.712, 5.372, 10.61], [1.79, 3.296, 10.607], [4.247, 4.569, 10.615], [6.13, 0.012, 10.625], [1.163, 0.687, 10.649], [-1.607, 4.102, 12.651], [1.119, 5.064, 12.648], [5.438, 1.371, 12.671], [0.541, 2.263, 12.668], [3.291, 3.179, 12.677], [2.745, 0.392, 12.694], [3.818, 6.012, 12.7], [3.822, 1.64, 14.815], [-1.048, 2.582, 14.814], [4.355, 4.436, 14.812], [2.18, 6.315, 14.801], [1.647, 3.512, 14.789], [-0.497, 5.359, 14.796], [1.113, 0.72, 14.81], [3.265, 3.198, 16.924], [-1.58, 4.136, 16.93], [3.808, 6.005, 16.921], [5.435, 1.326, 16.93], [1.114, 5.064, 16.927], [2.734, 0.387, 16.922], [0.576, 2.27, 16.926], [3.807, 1.636, 19.044], [-1.038, 2.574, 19.051], [4.346, 4.446, 19.044], [2.196, 6.308, 19.054], [1.651, 3.502, 19.048], [-0.507, 5.384, 19.053], [1.113, 0.708, 19.048], [3.276, 3.19, 21.16], [-1.594, 4.131, 21.16], [3.824, 5.999, 21.174], [5.425, 1.336, 21.162], [1.116, 5.053, 21.164], [2.725, 0.414, 21.178], [0.58, 2.26, 21.186]]}, "structure_relaxed_in_r2scan": {"lattice_angstrom": [[7.553, 0.0, 0.0], [-3.777, 6.541, 0.0], [-1.554, 0.582, 37.993]], "species": ["Os", "Os", "Os", "Os", "Os", "Os", "Os", "Os", "Os", "Os", "Os", "Os", "Os", "Os", "C", "C", "C", "C", "C", "C", "C", "C", "C", "C", "C", "C", "C", "C", "C", "C", "C", "C", "C", "C", "C", "C", "C", "C", "C", "C", "C", "C", "C", "C", "C", "C", "C", "C", "C", "C", "C", "C", "C", "C", "C", "C", "C", "C", "C", "C", "C", "C", "C", "C", "C", "C", "C", "C", "C", "C", "C", "C", "C", "C", "C", "C", "C", "C", "C", "C", "C", "C", "C", "C", "C", "C", "C", "C", "C", "C", "C", "C", "C", "C", "C", "C", "C", "C", "C", "C", "C", "C", "C", "C", "C", "C", "C", "C", "C", "C", "C", "C", "C", "C", "C", "C", "C", "C", "C", "C", "C", "C", "C", "C", "C", "C", "C", "C", "C", "C", "C", "C", "C", "C", "C", "C", "C", "C", "C", "C", "C", "C", "C", "C", "C", "C", "C", "C", "C", "C", "C", "C", "C", "C", "C", "C", "C", "C", "C", "C", "C", "C", "C", "C", "C", "C", "C", "C", "C", "C", "C", "C", "C", "C", "C", "C", "C", "C", "C", "C", "C", "C", "C", "C", "C", "C", "C", "C", "C", "C", "C", "C", "C", "C", "C", "C", "Os", "Os", "Os", "Os", "Os", "Os", "Os", "Os", "Os", "Os", "Os", "Os", "Os", "Os", "Os", "Os", "Os", "Os", "Os", "Os", "Os", "Os", "Os", "Os", "Os", "Os", "Os", "Os", "Os", "Os", "Os", "Os", "Os", "Os", "Os", "Os", "Os", "Os", "Os", "Os", "Os", "Os"], "cartesian_positions_angstrom": [[3.741, 5.711, -14.796], [1.006, 4.763, -14.765], [0.494, 1.948, -14.77], [3.22, 2.861, -14.744], [-1.635, 3.795, -14.747], [2.662, 0.09, -14.754], [5.368, 1.077, -14.721], [2.63, 4.449, -12.747], [-2.355, 5.158, -12.731], [7.071, 0.567, -12.69], [1.958, 1.828, -12.666], [0.716, 6.324, -12.694], [-0.01, 3.675, -12.664], [5.054, 2.548, -12.463], [2.586, 0.048, -11.903], [1.308, 2.149, -10.554], [2.523, 4.371, -10.58], [7.53, 0.04, -10.542], [-2.509, 4.425, -10.548], [6.256, 2.174, -10.537], [-0.001, 4.326, -10.545], [1.207, 6.52, -10.537], [3.8, 2.18, -10.496], [-1.248, 6.546, -10.443], [0.007, 2.881, -10.088], [6.255, 0.723, -10.06], [2.53, 2.923, -10.066], [3.761, 5.116, -10.071], [1.253, 5.07, -10.063], [5.032, 2.934, -10.046], [1.251, 0.728, -10.012], [-1.243, 5.08, -10.012], [3.783, 0.733, -9.99], [3.772, 5.095, -8.49], [-0.002, 2.884, -8.49], [1.253, 5.076, -8.489], [2.526, 2.908, -8.488], [6.276, 0.718, -8.481], [5.034, 2.917, -8.466], [-1.258, 5.074, -8.466], [1.248, 0.722, -8.474], [3.776, 0.733, -8.456], [2.508, 5.809, -7.977], [1.256, 3.623, -7.984], [3.775, 3.639, -7.976], [5.032, 1.456, -7.962], [-1.256, 3.624, -7.968], [-2.524, 5.812, -7.967], [0.0, 5.808, -7.966], [2.511, 1.457, -7.965], [-0.011, 1.442, -7.974], [3.777, 3.633, -6.427], [2.517, 1.448, -6.423], [-1.253, 3.624, -6.421], [-0.002, 1.444, -6.427], [5.04, 1.453, -6.418], [2.52, 5.804, -6.427], [1.261, 3.624, -6.427], [0.004, 5.806, -6.427], [-2.517, 5.808, -6.424], [1.258, 2.174, -5.913], [0.003, 4.353, -5.913], [3.776, 2.178, -5.91], [-1.254, 2.174, -5.902], [-2.516, 4.354, -5.916], [-0.002, -0.008, -5.913], [2.519, 4.353, -5.917], [2.521, -0.009, -5.911], [5.038, -0.008, -5.916], [1.253, 2.178, -4.37], [-1.259, 6.539, -4.368], [3.778, 2.182, -4.367], [-2.514, 4.354, -4.374], [5.033, -0.002, -4.371], [6.292, 2.176, -4.36], [0.002, 4.356, -4.369], [-0.001, -0.003, -4.368], [2.518, 4.355, -4.374], [5.034, 2.906, -3.851], [3.78, 5.082, -3.857], [6.292, 0.721, -3.853], [-0.002, 2.905, -3.852], [-1.259, 5.086, -3.857], [1.26, 0.725, -3.855], [2.515, 2.902, -3.856], [1.262, 5.084, -3.856], [3.774, 0.728, -3.856], [5.036, 2.907, -2.313], [3.777, 5.088, -2.313], [6.294, 0.727, -2.313], [0.0, 2.907, -2.313], [-1.259, 5.088, -2.313], [1.259, 0.727, -2.313], [2.518, 2.907, -2.313], [1.259, 5.088, -2.313], [3.777, 0.727, -2.313], [-1.259, 3.634, -1.799], [-2.518, 5.814, -1.799], [0.0, 1.454, -1.799], [1.259, 3.634, -1.799], [0.0, 5.814, -1.799], [2.518, 1.454, -1.799], [3.777, 3.634, -1.799], [2.518, 5.814, -1.799], [5.036, 1.454, -1.799], [-1.259, 3.634, -0.257], [-2.518, 5.814, -0.257], [0.0, 1.454, -0.257], [1.259, 3.634, -0.257], [0.0, 5.814, -0.257], [2.518, 1.454, -0.257], [3.777, 3.634, -0.257], [2.518, 5.814, -0.257], [5.036, 1.454, -0.257], [0.0, 4.361, 0.257], [-1.259, 6.541, 0.257], [1.259, 2.18, 0.257], [2.518, 4.361, 0.257], [1.259, 6.541, 0.257], [3.777, 2.18, 0.257], [5.036, 4.361, 0.257], [0.0, 0.0, 0.257], [-1.259, 2.18, 0.257], [0.0, 4.361, 1.799], [-1.259, 6.541, 1.799], [1.259, 2.18, 1.799], [2.518, 4.361, 1.799], [1.259, 6.541, 1.799], [3.777, 2.18, 1.799], [5.036, 4.361, 1.799], [0.0, 0.0, 1.799], [-1.259, 2.18, 1.799], [1.259, 5.088, 2.313], [3.777, 0.727, 2.313], [2.518, 2.907, 2.313], [3.777, 5.088, 2.313], [6.294, 0.727, 2.313], [5.036, 2.907, 2.313], [-1.259, 5.088, 2.313], [1.259, 0.727, 2.313], [0.0, 2.907, 2.313], [1.26, 5.086, 3.854], [3.778, 0.729, 3.858], [2.522, 2.908, 3.854], [3.779, 5.088, 3.856], [6.294, 0.726, 3.856], [5.036, 2.906, 3.853], [-1.255, 5.083, 3.857], [1.261, 0.726, 3.858], [0.001, 2.903, 3.85], [-1.257, 3.625, 4.365], [5.035, 1.457, 4.366], [3.782, 3.637, 4.366], [0.0, 5.816, 4.368], [0.001, 1.45, 4.368], [2.518, 5.815, 4.368], [1.261, 3.629, 4.363], [-2.514, 5.814, 4.372], [2.518, 1.458, 4.373], [-1.26, 3.626, 5.908], [-0.005, 5.818, 5.908], [1.259, 3.628, 5.904], [2.519, 5.817, 5.912], [5.031, 1.457, 5.91], [3.786, 3.639, 5.912], [0.0, 1.444, 5.917], [-2.512, 5.814, 5.924], [2.518, 1.464, 5.928], [-0.004, 4.352, 6.403], [1.252, 6.55, 6.414], [6.293, 2.164, 6.406], [2.525, 4.361, 6.41], [-2.504, 4.361, 6.427], [1.248, 2.178, 6.432], [2.52, 0.012, 6.433], [3.778, 6.532, 6.434], [3.779, 2.199, 6.431], [-0.012, 4.354, 7.938], [5.013, 0.016, 7.958], [2.523, 4.364, 7.951], [6.294, 2.154, 7.987], [2.523, 0.023, 8.008], [-2.482, 4.37, 8.005], [3.785, 6.514, 8.013], [1.238, 2.171, 8.01], [3.764, 2.212, 8.03], [1.244, 5.09, 8.383], [-0.033, 2.908, 8.449], [-1.21, 5.114, 8.482], [6.283, 0.665, 8.493], [5.072, 2.917, 8.48], [3.773, 0.769, 8.494], [3.796, 5.052, 8.488], [1.247, 0.72, 8.517], [2.461, 2.943, 8.496], [1.183, 5.056, 9.844], [-1.29, 2.562, 10.414], [3.777, 1.434, 10.604], [-0.724, 5.324, 10.637], [1.807, 3.276, 10.609], [4.248, 4.539, 10.636], [6.122, -0.05, 10.673], [1.137, 0.654, 10.688], [-1.602, 4.033, 12.665], [1.104, 5.02, 12.696], [5.401, 1.314, 12.689], [0.547, 2.247, 12.687], [3.27, 3.162, 12.715], [2.76, 0.348, 12.707], [3.801, 5.941, 12.739], [3.81, 1.594, 14.819], [-1.054, 2.535, 14.807], [4.374, 4.394, 14.817], [2.174, 6.281, 14.801], [1.63, 3.463, 14.794], [-0.513, 5.317, 14.8], [1.102, 0.678, 14.792], [3.261, 3.166, 16.912], [-1.582, 4.092, 16.928], [3.802, 5.958, 16.908], [5.423, 1.286, 16.918], [1.109, 5.03, 16.918], [2.72, 0.348, 16.92], [0.562, 2.217, 16.923], [3.794, 1.603, 19.007], [-1.048, 2.529, 19.024], [4.342, 4.409, 19.018], [2.186, 6.279, 19.029], [1.65, 3.478, 19.013], [-0.507, 5.347, 19.016], [1.104, 0.666, 19.018], [3.267, 3.159, 21.129], [-1.598, 4.1, 21.117], [3.814, 5.954, 21.135], [5.391, 1.301, 21.119], [1.111, 5.016, 21.145], [2.726, 0.378, 21.136], [0.582, 2.231, 21.142]]}}, {"contact_face": "(10-11)", "contact_strains_percent": [6.2, 2.2], "area_angstrom2": 43.9, "formula": "C162Os42", "electron_barrier_eV": 4.49, "hole_barrier_eV": 0.81, "interface_energy_J_per_m2": 4.2, "k_mesh": [4, 4, 1], "largest_force_eV_per_angstrom": 0.235, "relaxation_settled": true, "thickest_mixed_layer_angstrom": 0.0, "contact_atoms": 42, "contact_atoms_over_3.6_angstrom_from_the_semiconductors": 28, "structure_from_the_learned_potential": {"lattice_angstrom": [[-1.259, 6.541, 0.0], [-6.294, -2.18, 0.0], [0.418, 2.519, 35.336]], "species": ["Os", "Os", "Os", "Os", "Os", "Os", "Os", "Os", "Os", "Os", "Os", "Os", "C", "C", "C", "C", "C", "C", "C", "C", "C", "C", "C", "C", "C", "C", "C", "C", "C", "C", "C", "C", "C", "C", "C", "C", "C", "C", "C", "C", "C", "C", "C", "C", "C", "C", "C", "C", "C", "C", "C", "C", "C", "C", "C", "C", "C", "C", "C", "C", "C", "C", "C", "C", "C", "C", "C", "C", "C", "C", "C", "C", "C", "C", "C", "C", "C", "C", "C", "C", "C", "C", "C", "C", "C", "C", "C", "C", "C", "C", "C", "C", "C", "C", "C", "C", "C", "C", "C", "C", "C", "C", "C", "C", "C", "C", "C", "C", "C", "C", "C", "C", "C", "C", "C", "C", "C", "C", "C", "C", "C", "C", "C", "C", "C", "C", "C", "C", "C", "C", "C", "C", "C", "C", "C", "C", "C", "C", "C", "C", "C", "C", "C", "C", "C", "C", "C", "C", "C", "C", "C", "C", "C", "C", "C", "C", "C", "C", "C", "C", "C", "C", "C", "C", "C", "C", "C", "C", "C", "C", "C", "C", "C", "C", "Os", "Os", "Os", "Os", "Os", "Os", "Os", "Os", "Os", "Os", "Os", "Os", "Os", "Os", "Os", "Os", "Os", "Os", "Os", "Os", "Os", "Os", "Os", "Os", "Os", "Os", "Os", "Os", "Os", "Os"], "cartesian_positions_angstrom": [[-2.253, 1.789, -14.826], [-6.019, -1.869, -14.803], [-4.72, 3.195, -14.802], [-4.7, 0.443, -14.46], [-3.437, 5.558, -14.458], [-0.857, 4.084, -14.442], [-2.865, 3.615, -12.797], [-5.336, 4.79, -12.746], [-0.604, 2.073, -12.737], [-2.874, 0.61, -12.548], [-1.543, 5.895, -12.537], [-5.239, 2.084, -12.472], [-4.944, 0.018, -11.917], [-2.544, 4.33, -10.604], [-1.202, 2.172, -10.569], [-5.069, 4.399, -10.556], [-1.278, 6.527, -10.519], [-6.26, 2.165, -10.51], [-2.53, 0.039, -10.51], [-3.824, 2.169, -10.506], [-5.028, -0.001, -10.443], [-2.517, 2.887, -10.113], [-3.79, 5.099, -10.093], [-1.258, 5.064, -10.088], [-1.258, 0.733, -10.034], [-5.048, 2.934, -10.03], [-5.053, -1.462, -10.006], [-6.283, 0.728, -9.99], [-3.778, 0.733, -9.965], [-3.773, 5.098, -8.497], [-2.515, 2.908, -8.497], [-1.261, 5.071, -8.496], [-1.253, 0.728, -8.474], [-5.041, -1.467, -8.459], [-5.028, 2.919, -8.463], [-6.295, 0.731, -8.452], [-3.771, 0.739, -8.44], [-2.511, 5.81, -7.979], [-3.771, 3.645, -7.981], [-1.262, 3.632, -7.966], [-6.298, 3.624, -7.967], [-3.777, -0.729, -7.963], [-2.509, 1.462, -7.962], [-6.295, -0.728, -7.952], [-5.034, 1.464, -7.946], [-2.516, 5.81, -6.425], [-3.764, -0.73, -6.421], [-3.771, 3.637, -6.425], [-1.256, 3.63, -6.418], [-6.293, 3.626, -6.421], [-6.289, -0.73, -6.414], [-2.51, 1.458, -6.42], [-5.024, 1.454, -6.412], [-2.513, 4.358, -5.912], [-2.509, 0.002, -5.903], [-5.033, 4.358, -5.91], [-6.286, 2.174, -5.907], [-7.551, 4.355, -5.909], [-5.028, -0.004, -5.906], [-3.768, 2.185, -5.906], [-1.254, 2.178, -5.901], [-2.516, 4.364, -4.369], [-6.296, 2.181, -4.368], [-5.03, 0.003, -4.368], [-2.512, -0.001, -4.361], [-5.036, 4.358, -4.37], [-3.773, 2.183, -4.366], [0.004, -0.001, -4.367], [-1.256, 2.186, -4.365], [-5.032, -1.451, -3.854], [-6.29, 0.727, -3.853], [-3.779, 5.084, -3.854], [-3.772, 0.728, -3.853], [-5.035, 2.907, -3.855], [-1.257, 5.088, -3.851], [-1.253, 0.731, -3.856], [-2.515, 2.911, -3.852], [-5.036, -1.454, -2.313], [-6.294, 0.727, -2.313], [-3.777, 5.088, -2.313], [-3.777, 0.727, -2.313], [-5.036, 2.907, -2.313], [-1.259, 5.088, -2.313], [-1.259, 0.727, -2.313], [-2.518, 2.907, -2.313], [-3.777, -0.727, -1.799], [-5.036, 1.454, -1.799], [-2.518, 5.814, -1.799], [-2.518, 1.454, -1.799], [-3.777, 3.634, -1.799], [-6.294, 3.634, -1.799], [-6.294, -0.727, -1.799], [-1.259, 3.634, -1.799], [-3.777, -0.727, -0.257], [-5.036, 1.454, -0.257], [-2.518, 5.814, -0.257], [-2.518, 1.454, -0.257], [-3.777, 3.634, -0.257], [-6.294, 3.634, -0.257], [-6.294, -0.727, -0.257], [-1.259, 3.634, -0.257], [-2.518, 0.0, 0.257], [-3.777, 2.18, 0.257], [-6.294, -2.18, 0.257], [-1.259, 2.18, 0.257], [-2.518, 4.361, 0.257], [-5.036, 4.361, 0.257], [-5.036, 0.0, 0.257], [-6.294, 2.18, 0.257], [-2.518, 0.0, 1.799], [-3.777, 2.18, 1.799], [-6.294, -2.18, 1.799], [-1.259, 2.18, 1.799], [-2.518, 4.361, 1.799], [-5.036, 4.361, 1.799], [-5.036, 0.0, 1.799], [-6.294, 2.18, 1.799], [-1.259, 0.727, 2.313], [-2.518, 2.907, 2.313], [-5.036, -1.454, 2.313], [-6.294, 0.727, 2.313], [-1.259, 5.088, 2.313], [-3.777, 5.088, 2.313], [-3.777, 0.727, 2.313], [-5.036, 2.907, 2.313], [-1.257, 0.727, 3.851], [-2.519, 2.91, 3.853], [-5.038, -1.457, 3.854], [-6.297, 0.734, 3.857], [-1.255, 5.088, 3.856], [-3.773, 5.088, 3.852], [-3.775, 0.726, 3.855], [-5.037, 2.906, 3.854], [-3.777, 3.637, 4.367], [-2.511, 5.814, 4.363], [-2.514, 1.458, 4.36], [-5.036, 1.456, 4.371], [-3.775, -0.734, 4.36], [-6.298, -0.726, 4.364], [-1.263, 3.637, 4.373], [-6.294, 3.632, 4.374], [-3.776, -0.733, 5.893], [-2.515, 1.454, 5.894], [-3.778, 3.642, 5.911], [-5.034, 1.454, 5.911], [-6.301, -0.729, 5.904], [-2.509, 5.828, 5.909], [-1.267, 3.643, 5.927], [-6.302, 3.623, 5.927], [-5.038, -0.012, 6.382], [-2.515, -0.003, 6.397], [-3.768, 2.189, 6.406], [-5.046, 4.354, 6.414], [-1.263, 2.18, 6.414], [-2.521, 4.386, 6.431], [-6.295, 2.17, 6.447], [0.002, 0.009, 6.442], [-5.035, -0.01, 7.907], [-2.532, -0.003, 7.937], [-3.76, 2.193, 7.953], [-5.025, 4.337, 7.985], [-1.265, 2.179, 7.978], [-2.52, 4.383, 8.026], [-6.287, 2.166, 8.046], [-6.3, -2.16, 8.056], [-3.787, 0.731, 8.388], [-6.28, 0.682, 8.454], [-4.999, -1.443, 8.452], [-3.808, 5.102, 8.456], [-2.502, 2.925, 8.468], [-5.006, 2.867, 8.502], [-1.319, 0.736, 8.511], [-1.24, 5.119, 8.55], [-3.858, 0.705, 9.864], [-4.795, 5.184, 10.43], [-2.231, 3.552, 10.489], [-5.927, 0.106, 10.491], [-1.905, 0.831, 10.684], [-4.733, 2.473, 10.691], [-7.197, 3.647, 10.741], [-2.908, 5.359, 12.391], [-6.63, 1.703, 12.405], [-4.111, 0.277, 12.411], [-2.789, 2.589, 12.752], [-5.343, 4.065, 12.752], [-0.256, 1.113, 12.771], [-1.048, 5.628, 14.454], [-4.833, 2.002, 14.448], [-2.286, 0.528, 14.453], [-4.715, -0.736, 14.787], [-3.47, 4.322, 14.784], [-0.958, 2.876, 14.788], [-5.506, 3.728, 16.458], [-2.981, 2.26, 16.461], [-0.454, 0.817, 16.462], [-2.881, -0.488, 16.827], [-1.64, 4.602, 16.821], [-5.408, 0.979, 16.824], [-3.672, 3.976, 18.498], [-1.137, 2.545, 18.495], [-4.918, -1.081, 18.5], [-1.043, -0.207, 18.831], [-6.102, 2.712, 18.83], [-3.556, 1.238, 18.837]]}, "structure_relaxed_in_r2scan": {"lattice_angstrom": [[-1.259, 6.541, 0.0], [-6.294, -2.18, 0.0], [0.581, 2.461, 35.34]], "species": ["Os", "Os", "Os", "Os", "Os", "Os", "Os", "Os", "Os", "Os", "Os", "Os", "C", "C", "C", "C", "C", "C", "C", "C", "C", "C", "C", "C", "C", "C", "C", "C", "C", "C", "C", "C", "C", "C", "C", "C", "C", "C", "C", "C", "C", "C", "C", "C", "C", "C", "C", "C", "C", "C", "C", "C", "C", "C", "C", "C", "C", "C", "C", "C", "C", "C", "C", "C", "C", "C", "C", "C", "C", "C", "C", "C", "C", "C", "C", "C", "C", "C", "C", "C", "C", "C", "C", "C", "C", "C", "C", "C", "C", "C", "C", "C", "C", "C", "C", "C", "C", "C", "C", "C", "C", "C", "C", "C", "C", "C", "C", "C", "C", "C", "C", "C", "C", "C", "C", "C", "C", "C", "C", "C", "C", "C", "C", "C", "C", "C", "C", "C", "C", "C", "C", "C", "C", "C", "C", "C", "C", "C", "C", "C", "C", "C", "C", "C", "C", "C", "C", "C", "C", "C", "C", "C", "C", "C", "C", "C", "C", "C", "C", "C", "C", "C", "C", "C", "C", "C", "C", "C", "C", "C", "C", "C", "C", "C", "Os", "Os", "Os", "Os", "Os", "Os", "Os", "Os", "Os", "Os", "Os", "Os", "Os", "Os", "Os", "Os", "Os", "Os", "Os", "Os", "Os", "Os", "Os", "Os", "Os", "Os", "Os", "Os", "Os", "Os"], "cartesian_positions_angstrom": [[-2.303, 1.836, -14.837], [-6.081, -1.818, -14.844], [-4.805, 3.288, -14.831], [-4.736, 0.511, -14.472], [-3.5, 5.635, -14.435], [-0.923, 4.124, -14.436], [-2.916, 3.682, -12.841], [-5.359, 4.852, -12.746], [-0.673, 2.129, -12.742], [-3.014, 0.818, -12.504], [-1.58, 5.964, -12.54], [-5.317, 2.129, -12.485], [-5.047, 0.012, -11.904], [-2.547, 4.334, -10.622], [-1.204, 2.183, -10.556], [-5.069, 4.415, -10.574], [-1.275, 6.536, -10.524], [-6.264, 2.171, -10.524], [-2.534, 0.039, -10.521], [-3.766, 2.146, -10.533], [-5.045, -0.003, -10.427], [-2.499, 2.894, -10.099], [-3.786, 5.105, -10.107], [-1.261, 5.069, -10.1], [-1.259, 0.738, -10.038], [-5.033, 2.937, -10.075], [-5.058, -1.461, -10.002], [-6.288, 0.735, -9.979], [-3.784, 0.722, -9.96], [-3.779, 5.092, -8.508], [-2.519, 2.901, -8.5], [-1.269, 5.077, -8.497], [-1.261, 0.732, -8.474], [-5.047, -1.46, -8.463], [-5.028, 2.915, -8.48], [-6.303, 0.734, -8.45], [-3.782, 0.732, -8.442], [-2.523, 5.813, -7.986], [-3.772, 3.641, -7.988], [-1.269, 3.635, -7.971], [-6.3, 3.629, -7.978], [-3.779, -0.73, -7.965], [-2.52, 1.455, -7.961], [-6.301, -0.725, -7.954], [-5.04, 1.461, -7.952], [-2.518, 5.81, -6.431], [-3.775, -0.734, -6.424], [-3.775, 3.635, -6.43], [-1.268, 3.633, -6.424], [-6.297, 3.627, -6.425], [-6.298, -0.73, -6.418], [-2.517, 1.454, -6.42], [-5.04, 1.458, -6.414], [-2.52, 4.36, -5.913], [-2.517, -0.004, -5.913], [-5.036, 4.356, -5.913], [-6.302, 2.179, -5.908], [-7.555, 4.356, -5.915], [-5.036, -0.002, -5.91], [-3.778, 2.182, -5.911], [-1.261, 2.18, -5.906], [-2.521, 4.363, -4.37], [-6.295, 2.18, -4.368], [-5.037, -0.001, -4.368], [-2.519, 0.001, -4.369], [-5.036, 4.359, -4.368], [-3.777, 2.182, -4.369], [-0.004, 0.001, -4.371], [-1.259, 2.184, -4.366], [-5.038, -1.456, -3.856], [-6.294, 0.728, -3.853], [-3.778, 5.088, -3.855], [-3.779, 0.728, -3.855], [-5.036, 2.907, -3.854], [-1.259, 5.089, -3.856], [-1.261, 0.729, -3.855], [-2.519, 2.91, -3.854], [-5.036, -1.454, -2.313], [-6.294, 0.727, -2.313], [-3.777, 5.088, -2.313], [-3.777, 0.727, -2.313], [-5.036, 2.907, -2.313], [-1.259, 5.088, -2.313], [-1.259, 0.727, -2.313], [-2.518, 2.907, -2.313], [-3.777, -0.727, -1.799], [-5.036, 1.454, -1.799], [-2.518, 5.814, -1.799], [-2.518, 1.454, -1.799], [-3.777, 3.634, -1.799], [-6.294, 3.634, -1.799], [-6.294, -0.727, -1.799], [-1.259, 3.634, -1.799], [-3.777, -0.727, -0.257], [-5.036, 1.454, -0.257], [-2.518, 5.814, -0.257], [-2.518, 1.454, -0.257], [-3.777, 3.634, -0.257], [-6.294, 3.634, -0.257], [-6.294, -0.727, -0.257], [-1.259, 3.634, -0.257], [-2.518, 0.0, 0.257], [-3.777, 2.18, 0.257], [-6.294, -2.18, 0.257], [-1.259, 2.18, 0.257], [-2.518, 4.361, 0.257], [-5.036, 4.361, 0.257], [-5.036, 0.0, 0.257], [-6.294, 2.18, 0.257], [-2.518, 0.0, 1.799], [-3.777, 2.18, 1.799], [-6.294, -2.18, 1.799], [-1.259, 2.18, 1.799], [-2.518, 4.361, 1.799], [-5.036, 4.361, 1.799], [-5.036, 0.0, 1.799], [-6.294, 2.18, 1.799], [-1.259, 0.727, 2.313], [-2.518, 2.907, 2.313], [-5.036, -1.454, 2.313], [-6.294, 0.727, 2.313], [-1.259, 5.088, 2.313], [-3.777, 5.088, 2.313], [-3.777, 0.727, 2.313], [-5.036, 2.907, 2.313], [-1.254, 0.728, 3.849], [-2.518, 2.912, 3.857], [-5.036, -1.456, 3.854], [-6.294, 0.729, 3.859], [-1.257, 5.089, 3.856], [-3.771, 5.09, 3.853], [-3.773, 0.73, 3.855], [-5.035, 2.91, 3.858], [-3.776, 3.642, 4.37], [-2.51, 5.817, 4.367], [-2.511, 1.457, 4.36], [-5.035, 1.46, 4.368], [-3.775, -0.731, 4.361], [-6.295, -0.73, 4.366], [-1.26, 3.638, 4.376], [-6.295, 3.633, 4.375], [-3.775, -0.732, 5.9], [-2.512, 1.455, 5.895], [-3.771, 3.639, 5.922], [-5.032, 1.46, 5.908], [-6.294, -0.726, 5.906], [-2.509, 5.818, 5.912], [-1.254, 3.637, 5.933], [-6.296, 3.63, 5.935], [-5.034, 0.0, 6.384], [-2.51, -0.005, 6.392], [-3.765, 2.189, 6.407], [-5.04, 4.354, 6.43], [-1.258, 2.176, 6.42], [-2.51, 4.375, 6.436], [-6.29, 2.178, 6.452], [0.0, 0.006, 6.441], [-5.024, 0.008, 7.902], [-2.524, -0.007, 7.918], [-3.752, 2.186, 7.945], [-5.042, 4.334, 8.03], [-1.26, 2.168, 7.985], [-2.516, 4.378, 8.038], [-6.282, 2.163, 8.053], [-6.309, -2.168, 8.039], [-3.762, 0.728, 8.376], [-6.277, 0.684, 8.462], [-5.056, -1.408, 8.485], [-3.804, 5.099, 8.467], [-2.502, 2.912, 8.47], [-4.999, 2.854, 8.521], [-1.312, 0.721, 8.495], [-1.228, 5.113, 8.564], [-3.752, 0.714, 9.852], [-4.706, 5.129, 10.437], [-2.192, 3.477, 10.484], [-5.761, -0.14, 10.435], [-1.83, 0.769, 10.681], [-4.706, 2.404, 10.692], [-7.148, 3.574, 10.786], [-2.849, 5.319, 12.38], [-6.563, 1.625, 12.38], [-4.067, 0.206, 12.415], [-2.722, 2.538, 12.789], [-5.257, 3.966, 12.778], [-0.202, 1.063, 12.773], [-0.974, 5.573, 14.442], [-4.757, 1.949, 14.448], [-2.21, 0.483, 14.443], [-4.616, -0.75, 14.803], [-3.384, 4.297, 14.779], [-0.873, 2.845, 14.785], [-5.42, 3.686, 16.456], [-2.906, 2.228, 16.463], [-0.379, 0.774, 16.448], [-2.799, -0.506, 16.828], [-1.549, 4.589, 16.836], [-5.316, 0.951, 16.822], [-3.605, 3.93, 18.481], [-1.056, 2.513, 18.497], [-4.836, -1.118, 18.504], [-0.951, -0.214, 18.84], [-6.009, 2.695, 18.838], [-3.466, 1.23, 18.838]]}}, {"contact_face": "(0001)", "contact_strains_percent": [6.2, 6.2], "area_angstrom2": 22.0, "formula": "C66Os24", "electron_barrier_eV": 4.86, "hole_barrier_eV": 0.44, "interface_energy_J_per_m2": 3.52, "rough_electron_barriers_at_the_semiconductors_upper_and_lower_faces_from_the_field_in_its_middle_eV": [4.71, 5.0], "k_mesh": [6, 6, 1], "largest_force_eV_per_angstrom": 0.255, "relaxation_settled": true, "thickest_mixed_layer_angstrom": 0.0, "contact_atoms": 24, "contact_atoms_over_3.6_angstrom_from_the_semiconductors": 16, "structure_from_the_learned_potential": {"lattice_angstrom": [[5.035, 0.0, 0.0], [-2.518, 4.361, 0.0], [-1.681, 0.007, 33.888]], "species": ["Os", "Os", "Os", "Os", "Os", "Os", "C", "C", "C", "C", "C", "C", "C", "C", "C", "C", "C", "C", "C", "C", "C", "C", "C", "C", "C", "C", "C", "C", "C", "C", "C", "C", "C", "C", "C", "C", "C", "C", "C", "C", "C", "C", "C", "C", "C", "C", "C", "C", "C", "C", "C", "C", "C", "C", "C", "C", "C", "C", "C", "C", "C", "C", "C", "C", "C", "C", "C", "C", "C", "C", "C", "C", "Os", "Os", "Os", "Os", "Os", "Os", "Os", "Os", "Os", "Os", "Os", "Os", "Os", "Os", "Os", "Os", "Os", "Os"], "cartesian_positions_angstrom": [[3.772, 0.716, -10.665], [1.253, 2.169, -10.663], [-1.266, 3.626, -10.624], [0.293, 0.941, -8.593], [0.668, 3.62, -8.598], [2.804, 1.958, -8.598], [-1.261, 3.627, -7.86], [0.024, 1.41, -6.424], [1.228, 3.624, -6.44], [2.542, 1.471, -6.437], [-1.253, 3.622, -6.374], [1.27, 2.17, -5.946], [2.501, 4.336, -5.914], [-1.238, 2.155, -5.912], [2.526, 0.012, -5.915], [2.518, 4.35, -4.363], [1.253, 2.182, -4.363], [2.513, 0.01, -4.364], [-1.25, 2.17, -4.359], [1.256, 0.732, -3.854], [0.001, 2.913, -3.854], [3.78, 0.714, -3.844], [2.514, 2.899, -3.854], [1.259, 0.727, -2.313], [0.0, 2.907, -2.313], [3.777, 0.727, -2.313], [2.518, 2.907, -2.313], [2.518, 1.454, -1.799], [1.259, 3.634, -1.799], [0.0, 1.454, -1.799], [-1.259, 3.634, -1.799], [2.518, 1.454, -0.257], [1.259, 3.634, -0.257], [0.0, 1.454, -0.257], [-1.259, 3.634, -0.257], [-1.259, 2.18, 0.257], [-2.518, 4.361, 0.257], [1.259, 2.18, 0.257], [0.0, 4.361, 0.257], [-1.259, 2.18, 1.799], [-2.518, 4.361, 1.799], [1.259, 2.18, 1.799], [0.0, 4.361, 1.799], [0.0, 2.907, 2.313], [1.259, 0.727, 2.313], [2.518, 2.907, 2.313], [3.777, 0.727, 2.313], [-0.001, 2.907, 3.85], [1.268, 0.728, 3.848], [2.516, 2.908, 3.85], [3.779, 0.726, 3.853], [0.005, 1.452, 4.364], [2.522, 1.456, 4.364], [1.259, 3.634, 4.366], [-1.261, 3.635, 4.36], [-1.26, 3.632, 5.897], [-0.003, 1.452, 5.908], [2.513, 1.452, 5.905], [1.257, 3.63, 5.909], [3.766, 2.186, 6.412], [0.007, 0.0, 6.416], [-0.005, 4.352, 6.414], [1.258, 2.176, 6.424], [3.756, 2.19, 7.967], [0.022, 0.014, 7.971], [-0.002, 4.34, 7.967], [1.257, 2.179, 7.998], [3.774, 0.726, 8.424], [2.498, 2.94, 8.49], [1.299, 0.729, 8.494], [-0.019, 2.876, 8.488], [3.776, 0.725, 9.915], [2.219, 3.411, 10.657], [1.844, 0.728, 10.658], [-0.29, 2.396, 10.656], [3.772, 0.724, 12.689], [1.257, 2.179, 12.724], [-1.265, 3.63, 12.728], [-0.435, 2.161, 14.826], [2.082, 3.647, 14.827], [2.11, 0.724, 14.826], [-1.263, 3.632, 16.92], [3.768, 0.728, 16.931], [1.251, 2.176, 16.92], [-0.426, 2.181, 19.029], [2.092, 3.629, 19.018], [2.087, 0.724, 19.029], [-1.286, 3.632, 21.122], [3.779, 0.709, 21.121], [1.261, 2.195, 21.122]]}, "structure_relaxed_in_r2scan": {"lattice_angstrom": [[5.035, 0.0, 0.0], [-2.518, 4.361, 0.0], [-1.674, 0.022, 33.939]], "species": ["Os", "Os", "Os", "Os", "Os", "Os", "C", "C", "C", "C", "C", "C", "C", "C", "C", "C", "C", "C", "C", "C", "C", "C", "C", "C", "C", "C", "C", "C", "C", "C", "C", "C", "C", "C", "C", "C", "C", "C", "C", "C", "C", "C", "C", "C", "C", "C", "C", "C", "C", "C", "C", "C", "C", "C", "C", "C", "C", "C", "C", "C", "C", "C", "C", "C", "C", "C", "C", "C", "C", "C", "C", "C", "Os", "Os", "Os", "Os", "Os", "Os", "Os", "Os", "Os", "Os", "Os", "Os", "Os", "Os", "Os", "Os", "Os", "Os"], "cartesian_positions_angstrom": [[3.773, 0.716, -10.725], [1.26, 2.168, -10.716], [-1.261, 3.618, -10.768], [0.301, 0.924, -8.641], [0.652, 3.628, -8.641], [2.821, 1.973, -8.639], [-1.259, 3.639, -7.828], [0.028, 1.412, -6.439], [1.215, 3.632, -6.441], [2.544, 1.495, -6.441], [-1.26, 3.636, -6.364], [1.262, 2.179, -5.954], [2.495, 4.347, -5.912], [-1.231, 2.168, -5.92], [2.52, 0.026, -5.92], [2.506, 4.356, -4.357], [1.258, 2.182, -4.374], [2.519, 0.014, -4.367], [-1.245, 2.174, -4.366], [1.258, 0.73, -3.859], [0.004, 2.912, -3.859], [3.776, 0.728, -3.848], [2.521, 2.9, -3.86], [1.259, 0.727, -2.313], [0.0, 2.907, -2.313], [3.777, 0.727, -2.313], [2.518, 2.907, -2.313], [2.518, 1.454, -1.799], [1.259, 3.634, -1.799], [0.0, 1.454, -1.799], [-1.259, 3.634, -1.799], [2.518, 1.454, -0.257], [1.259, 3.634, -0.257], [0.0, 1.454, -0.257], [-1.259, 3.634, -0.257], [-1.259, 2.18, 0.257], [-2.518, 4.361, 0.257], [1.259, 2.18, 0.257], [0.0, 4.361, 0.257], [-1.259, 2.18, 1.799], [-2.518, 4.361, 1.799], [1.259, 2.18, 1.799], [0.0, 4.361, 1.799], [0.0, 2.907, 2.313], [1.259, 0.727, 2.313], [2.518, 2.907, 2.313], [3.777, 0.727, 2.313], [0.0, 2.908, 3.852], [1.257, 0.728, 3.854], [2.521, 2.906, 3.854], [3.777, 0.73, 3.857], [0.0, 1.458, 4.37], [2.516, 1.452, 4.373], [1.262, 3.633, 4.361], [-1.256, 3.634, 4.366], [-1.257, 3.634, 5.904], [0.001, 1.462, 5.915], [2.513, 1.452, 5.92], [1.265, 3.631, 5.908], [3.768, 2.188, 6.423], [0.011, 0.007, 6.415], [0.004, 4.346, 6.42], [1.259, 2.183, 6.435], [3.75, 2.196, 7.977], [0.026, 0.016, 7.969], [-0.001, 4.33, 7.974], [1.259, 2.181, 8.014], [3.777, 0.726, 8.418], [2.491, 2.952, 8.497], [1.307, 0.728, 8.497], [-0.022, 2.863, 8.5], [3.776, 0.725, 9.884], [2.215, 3.439, 10.698], [1.865, 0.735, 10.698], [-0.305, 2.39, 10.696], [3.777, 0.744, 12.825], [1.256, 2.195, 12.773], [-1.256, 3.648, 12.782], [-0.423, 2.188, 14.873], [2.095, 3.648, 14.861], [2.1, 0.739, 14.872], [-1.252, 3.648, 16.951], [3.78, 0.748, 16.975], [1.26, 2.196, 16.946], [-0.418, 2.189, 19.05], [2.098, 3.637, 19.021], [2.094, 0.736, 19.045], [-1.257, 3.646, 21.124], [3.783, 0.737, 21.135], [1.265, 2.197, 21.123]]}}], "notes_on_the_results": {"notes": ["at hole barriers under 0.59 eV the Fermi level is inside r²SCAN's own valence band, whose holes may hold the barrier up"]}, "run_times": ["structure search with the learned potential PET-MAD, 3 runs (90 to 238 atoms): 411 to 811 s each on 16 vCPUs (Intel Xeon).", "r²SCAN relaxation in our DFT code, 3 runs (90 to 238 atoms): 234 to 481 s each on 16 vCPUs (AMD EPYC, Intel Xeon).", "r²SCAN single point in our DFT code (238 atoms): 1,670 s on 16 vCPUs (Intel Xeon).", "r²SCAN single point in our DFT code, 2 runs (90 to 204 atoms): 49 to 98 s each on 16 vCPUs (AMD EPYC)."]}